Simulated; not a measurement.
{"series": "A molecule breaks one of a surface atom's bonds (the etchant: HF; the proton's relay: H₂O; the surface: amorphous Si₂N₂O with 1.7 NH₂, 3.4 OH and 3.4 NH per nm²; the site: 1; the atom's end groups: F; the atom's bonds to the solid: 3; the kind of bond: one to the solid)", "what_changes": "the bond", "about": "These values are gathered from the members' own records, and the series may have further members that aren't given here. A pair of members is compared in the methods that have both. The methods disagree on it if two put it in opposite orders, each by more than any stated margin, and it's otherwise too close to tell if one is within that margin. Signs are counted likewise. A percentage is null where the mean size is within the margin. Agreement between methods doesn't show that they're right.", "quantities": [{"quantity": "the barrier from the lowest earlier minimum on the surface to the saddle, in eV", "methods_and_checks": ["Plane-wave PAW DFT on slabs in VASP 6.6.1, with no zero-point terms. A learned potential proposed the structures, r²SCAN+rVV10 converged them, and any other method is a single point on those. Where 17 saddles from the same search were set against experiments, mostly for small molecules on silicon and metals, r²SCAN+rVV10's energy from the gas was off by 0.38 eV on average (70% of their mean size), and too low in 16. Against seven measured activation energies of eliminations from silanes, halodisilanes and germanes in the gas, r²SCAN+rVV10 with zero-point terms was off by 0.18 eV on average (8%), and missed our mark on the changes between like reactions (0.28 eV off, or about 100% of their mean size). On those molecules ωB97M-V (7%) and CCSD(T) (5%) met our marks. The highest step of one atom's removal didn't predict the measured activation energies of eight whole etches of Si and SiO₂, and missed our mark. Three of those, all by halogens or their atoms, had a stage for which no path to a stable product was found, and the other five were off by 0.8 eV on average (about 80%). These checks, and any counts of repeated searches, are from calculations in our DFT code, another code. The quickest 26 of 28 steps that were searched afresh in both codes had the same sort of outcome, though in one a search found only a part of the path. Their r²SCAN+rVV10 barriers and other energies differed by a mean 0.018 eV (under 2%), and by at most 0.05 eV but for two reaction energies (0.13 and 0.28 eV), whose searches probably found different products. The other 2 weren't compared. RPBE has no dispersion term, so can put a state that dispersion binds, as it does a large adsorbed molecule, far too high. The methods' agreement is therefore also counted without it."], "members": [{"member": "to *NH (a back bond)", "note": "Its own record lists a doubt. In its adsorbed complex a proton is shared or has passed to a base.", "r²SCAN+rVV10": 1.21, "HSE06-D3(BJ)": 1.27, "rev-vdW-DF2": 1.21, "RPBE": 1.52}, {"member": "to *O (a back bond)", "note": "Its own record lists a doubt. In its adsorbed complex a proton is shared or has passed to a base. Intermediate 2 lies 0.42 eV above intermediate 1. No path up to it was converged, so a higher saddle may lie there. A proton is held on the way by the surface's own N, so the surface helps this path as a base or a relay would. A neighbouring NH₂ holds one of the water's protons until the bond has parted, and the water then relays it. Before the bond parts the five-fold Si rearranges, to put the O opposite an F, by a move that wasn't followed. ", "r²SCAN+rVV10": 1.45, "HSE06-D3(BJ)": 1.58, "rev-vdW-DF2": 1.44, "RPBE": 1.6}], "agreement": {"margin": 0.03, "all methods but RPBE": {"on_each_member's_sign": {"agree": 2, "disagree": 0}, "on_each_pair's_order": {"agree": 1, "disagree": 0}}, "all methods": {"on_each_member's_sign": {"agree": 2, "disagree": 0}, "on_each_pair's_order": {"agree": 1, "disagree": 0}}, "HSE06-D3(BJ) against r²SCAN+rVV10": {"on_each_member's_sign": {"agree": 2, "disagree": 0}, "on_each_pair's_order": {"agree": 1, "disagree": 0}, "mean_difference": 0.095, "mean_absolute_difference_as_percent_of_the_mean_size": 7.1, "mean_absolute_difference_in_changes_between_members_as_percent_of_their_mean_size": 29.2}, "rev-vdW-DF2 against r²SCAN+rVV10": {"on_each_member's_sign": {"agree": 2, "disagree": 0}, "on_each_pair's_order": {"agree": 1, "disagree": 0}, "mean_difference": -0.005, "mean_absolute_difference_as_percent_of_the_mean_size": 0.4, "mean_absolute_difference_in_changes_between_members_as_percent_of_their_mean_size": 4.2}, "RPBE against r²SCAN+rVV10": {"on_each_member's_sign": {"agree": 2, "disagree": 0}, "on_each_pair's_order": {"agree": 1, "disagree": 0}, "mean_difference": 0.23, "mean_absolute_difference_as_percent_of_the_mean_size": 17.3, "mean_absolute_difference_in_changes_between_members_as_percent_of_their_mean_size": 66.7}}}, {"quantity": "the largest rise on the whole way from the reactants to the products, any desorption included, in eV", "methods_and_checks": ["Plane-wave PAW DFT on slabs in VASP 6.6.1, with no zero-point terms. A learned potential proposed the structures, r²SCAN+rVV10 converged them, and any other method is a single point on those. Where 17 saddles from the same search were set against experiments, mostly for small molecules on silicon and metals, r²SCAN+rVV10's energy from the gas was off by 0.38 eV on average (70% of their mean size), and too low in 16. Against seven measured activation energies of eliminations from silanes, halodisilanes and germanes in the gas, r²SCAN+rVV10 with zero-point terms was off by 0.18 eV on average (8%), and missed our mark on the changes between like reactions (0.28 eV off, or about 100% of their mean size). On those molecules ωB97M-V (7%) and CCSD(T) (5%) met our marks. The highest step of one atom's removal didn't predict the measured activation energies of eight whole etches of Si and SiO₂, and missed our mark. Three of those, all by halogens or their atoms, had a stage for which no path to a stable product was found, and the other five were off by 0.8 eV on average (about 80%). These checks, and any counts of repeated searches, are from calculations in our DFT code, another code. The quickest 26 of 28 steps that were searched afresh in both codes had the same sort of outcome, though in one a search found only a part of the path. Their r²SCAN+rVV10 barriers and other energies differed by a mean 0.018 eV (under 2%), and by at most 0.05 eV but for two reaction energies (0.13 and 0.28 eV), whose searches probably found different products. The other 2 weren't compared. RPBE has no dispersion term, so can put a state that dispersion binds, as it does a large adsorbed molecule, far too high. The methods' agreement is therefore also counted without it."], "members": [{"member": "to *NH (a back bond)", "note": "Its own record lists a doubt. In its adsorbed complex a proton is shared or has passed to a base.", "r²SCAN+rVV10": 1.21, "HSE06-D3(BJ)": 1.27, "rev-vdW-DF2": 1.21, "RPBE": 1.52}, {"member": "to *O (a back bond)", "note": "Its own record lists a doubt. In its adsorbed complex a proton is shared or has passed to a base. A proton is held on the way by the surface's own N, so the surface helps this path as a base or a relay would. A neighbouring NH₂ holds one of the water's protons until the bond has parted, and the water then relays it. Before the bond parts the five-fold Si rearranges, to put the O opposite an F, by a move that wasn't followed. ", "r²SCAN+rVV10": 1.45, "HSE06-D3(BJ)": 1.58, "rev-vdW-DF2": 1.44, "RPBE": 1.6}], "agreement": {"margin": 0.03, "all methods but RPBE": {"on_each_member's_sign": {"agree": 2, "disagree": 0}, "on_each_pair's_order": {"agree": 1, "disagree": 0}}, "all methods": {"on_each_member's_sign": {"agree": 2, "disagree": 0}, "on_each_pair's_order": {"agree": 1, "disagree": 0}}, "HSE06-D3(BJ) against r²SCAN+rVV10": {"on_each_member's_sign": {"agree": 2, "disagree": 0}, "on_each_pair's_order": {"agree": 1, "disagree": 0}, "mean_difference": 0.095, "mean_absolute_difference_as_percent_of_the_mean_size": 7.1, "mean_absolute_difference_in_changes_between_members_as_percent_of_their_mean_size": 29.2}, "rev-vdW-DF2 against r²SCAN+rVV10": {"on_each_member's_sign": {"agree": 2, "disagree": 0}, "on_each_pair's_order": {"agree": 1, "disagree": 0}, "mean_difference": -0.005, "mean_absolute_difference_as_percent_of_the_mean_size": 0.4, "mean_absolute_difference_in_changes_between_members_as_percent_of_their_mean_size": 4.2}, "RPBE against r²SCAN+rVV10": {"on_each_member's_sign": {"agree": 2, "disagree": 0}, "on_each_pair's_order": {"agree": 1, "disagree": 0}, "mean_difference": 0.23, "mean_absolute_difference_as_percent_of_the_mean_size": 17.3, "mean_absolute_difference_in_changes_between_members_as_percent_of_their_mean_size": 66.7}}}, {"quantity": "the saddle's energy from the gas, in eV", "methods_and_checks": ["Plane-wave PAW DFT on slabs in VASP 6.6.1, with no zero-point terms. A learned potential proposed the structures, r²SCAN+rVV10 converged them, and any other method is a single point on those. Where 17 saddles from the same search were set against experiments, mostly for small molecules on silicon and metals, r²SCAN+rVV10's energy from the gas was off by 0.38 eV on average (70% of their mean size), and too low in 16. Against seven measured activation energies of eliminations from silanes, halodisilanes and germanes in the gas, r²SCAN+rVV10 with zero-point terms was off by 0.18 eV on average (8%), and missed our mark on the changes between like reactions (0.28 eV off, or about 100% of their mean size). On those molecules ωB97M-V (7%) and CCSD(T) (5%) met our marks. The highest step of one atom's removal didn't predict the measured activation energies of eight whole etches of Si and SiO₂, and missed our mark. Three of those, all by halogens or their atoms, had a stage for which no path to a stable product was found, and the other five were off by 0.8 eV on average (about 80%). These checks, and any counts of repeated searches, are from calculations in our DFT code, another code. The quickest 26 of 28 steps that were searched afresh in both codes had the same sort of outcome, though in one a search found only a part of the path. Their r²SCAN+rVV10 barriers and other energies differed by a mean 0.018 eV (under 2%), and by at most 0.05 eV but for two reaction energies (0.13 and 0.28 eV), whose searches probably found different products. The other 2 weren't compared. RPBE has no dispersion term, so can put a state that dispersion binds, as it does a large adsorbed molecule, far too high. The methods' agreement is therefore also counted without it."], "members": [{"member": "to *NH (a back bond)", "note": "Its own record lists a doubt. In its adsorbed complex a proton is shared or has passed to a base.", "r²SCAN+rVV10": -0.47, "HSE06-D3(BJ)": -0.22, "rev-vdW-DF2": -0.37, "RPBE": 0.74}, {"member": "to *O (a back bond)", "note": "Its own record lists a doubt. In its adsorbed complex a proton is shared or has passed to a base. A proton is held on the way by the surface's own N, so the surface helps this path as a base or a relay would. A neighbouring NH₂ holds one of the water's protons until the bond has parted, and the water then relays it. Before the bond parts the five-fold Si rearranges, to put the O opposite an F, by a move that wasn't followed. ", "r²SCAN+rVV10": -0.23, "HSE06-D3(BJ)": 0.09, "rev-vdW-DF2": -0.14, "RPBE": 0.82}], "agreement": {"margin": 0.03, "all methods but RPBE": {"on_each_member's_sign": {"agree": 1, "disagree": 1}, "on_each_pair's_order": {"agree": 1, "disagree": 0}}, "all methods": {"on_each_member's_sign": {"agree": 0, "disagree": 2}, "on_each_pair's_order": {"agree": 1, "disagree": 0}}, "HSE06-D3(BJ) against r²SCAN+rVV10": {"on_each_member's_sign": {"agree": 1, "disagree": 1}, "on_each_pair's_order": {"agree": 1, "disagree": 0}, "mean_difference": 0.285, "mean_absolute_difference_as_percent_of_the_mean_size": 81.4, "mean_absolute_difference_in_changes_between_members_as_percent_of_their_mean_size": 29.2}, "rev-vdW-DF2 against r²SCAN+rVV10": {"on_each_member's_sign": {"agree": 2, "disagree": 0}, "on_each_pair's_order": {"agree": 1, "disagree": 0}, "mean_difference": 0.095, "mean_absolute_difference_as_percent_of_the_mean_size": 27.1, "mean_absolute_difference_in_changes_between_members_as_percent_of_their_mean_size": 4.2}, "RPBE against r²SCAN+rVV10": {"on_each_member's_sign": {"agree": 0, "disagree": 2}, "on_each_pair's_order": {"agree": 1, "disagree": 0}, "mean_difference": 1.13, "mean_absolute_difference_as_percent_of_the_mean_size": 322.9, "mean_absolute_difference_in_changes_between_members_as_percent_of_their_mean_size": 66.7}}}, {"quantity": "the adsorption energy, in eV", "methods_and_checks": ["Plane-wave PAW DFT on slabs in VASP 6.6.1, with no zero-point terms. A learned potential proposed the structures, r²SCAN+rVV10 converged them, and any other method is a single point on those. Where 17 saddles from the same search were set against experiments, mostly for small molecules on silicon and metals, r²SCAN+rVV10's energy from the gas was off by 0.38 eV on average (70% of their mean size), and too low in 16. Against seven measured activation energies of eliminations from silanes, halodisilanes and germanes in the gas, r²SCAN+rVV10 with zero-point terms was off by 0.18 eV on average (8%), and missed our mark on the changes between like reactions (0.28 eV off, or about 100% of their mean size). On those molecules ωB97M-V (7%) and CCSD(T) (5%) met our marks. The highest step of one atom's removal didn't predict the measured activation energies of eight whole etches of Si and SiO₂, and missed our mark. Three of those, all by halogens or their atoms, had a stage for which no path to a stable product was found, and the other five were off by 0.8 eV on average (about 80%). These checks, and any counts of repeated searches, are from calculations in our DFT code, another code. The quickest 26 of 28 steps that were searched afresh in both codes had the same sort of outcome, though in one a search found only a part of the path. Their r²SCAN+rVV10 barriers and other energies differed by a mean 0.018 eV (under 2%), and by at most 0.05 eV but for two reaction energies (0.13 and 0.28 eV), whose searches probably found different products. The other 2 weren't compared. RPBE has no dispersion term, so can put a state that dispersion binds, as it does a large adsorbed molecule, far too high. The methods' agreement is therefore also counted without it."], "members": [{"member": "to *NH (a back bond)", "note": "Its own record lists a doubt. In its adsorbed complex a proton is shared or has passed to a base.", "r²SCAN+rVV10": -1.68, "HSE06-D3(BJ)": -1.49, "rev-vdW-DF2": -1.58, "RPBE": -0.78}, {"member": "to *O (a back bond)", "note": "Its own record lists a doubt. In its adsorbed complex a proton is shared or has passed to a base.", "r²SCAN+rVV10": -1.68, "HSE06-D3(BJ)": -1.49, "rev-vdW-DF2": -1.58, "RPBE": -0.78}], "agreement": {"margin": 0.03, "all methods but RPBE": {"on_each_member's_sign": {"agree": 2, "disagree": 0}, "on_each_pair's_order": {"agree": 0, "disagree": 0, "too_close_to_tell": 1}}, "all methods": {"on_each_member's_sign": {"agree": 2, "disagree": 0}, "on_each_pair's_order": {"agree": 0, "disagree": 0, "too_close_to_tell": 1}}, "HSE06-D3(BJ) against r²SCAN+rVV10": {"on_each_member's_sign": {"agree": 2, "disagree": 0}, "on_each_pair's_order": {"agree": 0, "disagree": 0, "too_close_to_tell": 1}, "mean_difference": 0.19, "mean_absolute_difference_as_percent_of_the_mean_size": 11.3, "mean_absolute_difference_in_changes_between_members_as_percent_of_their_mean_size": null}, "rev-vdW-DF2 against r²SCAN+rVV10": {"on_each_member's_sign": {"agree": 2, "disagree": 0}, "on_each_pair's_order": {"agree": 0, "disagree": 0, "too_close_to_tell": 1}, "mean_difference": 0.1, "mean_absolute_difference_as_percent_of_the_mean_size": 6.0, "mean_absolute_difference_in_changes_between_members_as_percent_of_their_mean_size": null}, "RPBE against r²SCAN+rVV10": {"on_each_member's_sign": {"agree": 2, "disagree": 0}, "on_each_pair's_order": {"agree": 0, "disagree": 0, "too_close_to_tell": 1}, "mean_difference": 0.9, "mean_absolute_difference_as_percent_of_the_mean_size": 53.6, "mean_absolute_difference_in_changes_between_members_as_percent_of_their_mean_size": null}}}, {"quantity": "the reaction energy, in eV", "methods_and_checks": ["Plane-wave PAW DFT on slabs in VASP 6.6.1, with no zero-point terms. A learned potential proposed the structures, r²SCAN+rVV10 converged them, and any other method is a single point on those. Where 17 saddles from the same search were set against experiments, mostly for small molecules on silicon and metals, r²SCAN+rVV10's energy from the gas was off by 0.38 eV on average (70% of their mean size), and too low in 16. Against seven measured activation energies of eliminations from silanes, halodisilanes and germanes in the gas, r²SCAN+rVV10 with zero-point terms was off by 0.18 eV on average (8%), and missed our mark on the changes between like reactions (0.28 eV off, or about 100% of their mean size). On those molecules ωB97M-V (7%) and CCSD(T) (5%) met our marks. The highest step of one atom's removal didn't predict the measured activation energies of eight whole etches of Si and SiO₂, and missed our mark. Three of those, all by halogens or their atoms, had a stage for which no path to a stable product was found, and the other five were off by 0.8 eV on average (about 80%). These checks, and any counts of repeated searches, are from calculations in our DFT code, another code. The quickest 26 of 28 steps that were searched afresh in both codes had the same sort of outcome, though in one a search found only a part of the path. Their r²SCAN+rVV10 barriers and other energies differed by a mean 0.018 eV (under 2%), and by at most 0.05 eV but for two reaction energies (0.13 and 0.28 eV), whose searches probably found different products. The other 2 weren't compared. RPBE has no dispersion term, so can put a state that dispersion binds, as it does a large adsorbed molecule, far too high. The methods' agreement is therefore also counted without it."], "members": [{"member": "to *NH (a back bond)", "note": "Its own record lists a doubt. In its adsorbed complex a proton is shared or has passed to a base.", "r²SCAN+rVV10": -1.37, "HSE06-D3(BJ)": -1.17, "rev-vdW-DF2": -1.15, "RPBE": -0.72}, {"member": "to *O (a back bond)", "note": "Its own record lists a doubt. In its adsorbed complex a proton is shared or has passed to a base.", "r²SCAN+rVV10": -0.85, "HSE06-D3(BJ)": -0.71, "rev-vdW-DF2": -0.74, "RPBE": -0.53}], "agreement": {"margin": 0.03, "all methods but RPBE": {"on_each_member's_sign": {"agree": 2, "disagree": 0}, "on_each_pair's_order": {"agree": 1, "disagree": 0}}, "all methods": {"on_each_member's_sign": {"agree": 2, "disagree": 0}, "on_each_pair's_order": {"agree": 1, "disagree": 0}}, "HSE06-D3(BJ) against r²SCAN+rVV10": {"on_each_member's_sign": {"agree": 2, "disagree": 0}, "on_each_pair's_order": {"agree": 1, "disagree": 0}, "mean_difference": 0.17, "mean_absolute_difference_as_percent_of_the_mean_size": 15.3, "mean_absolute_difference_in_changes_between_members_as_percent_of_their_mean_size": 11.5}, "rev-vdW-DF2 against r²SCAN+rVV10": {"on_each_member's_sign": {"agree": 2, "disagree": 0}, "on_each_pair's_order": {"agree": 1, "disagree": 0}, "mean_difference": 0.165, "mean_absolute_difference_as_percent_of_the_mean_size": 14.9, "mean_absolute_difference_in_changes_between_members_as_percent_of_their_mean_size": 21.2}, "RPBE against r²SCAN+rVV10": {"on_each_member's_sign": {"agree": 2, "disagree": 0}, "on_each_pair's_order": {"agree": 1, "disagree": 0}, "mean_difference": 0.485, "mean_absolute_difference_as_percent_of_the_mean_size": 43.7, "mean_absolute_difference_in_changes_between_members_as_percent_of_their_mean_size": 63.5}}}]}